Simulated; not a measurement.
{"material": "amorphous SiO₂/largely crystalline HfO₂ with an oxide layer of 75% Po and 25% Dy", "family": "dipole layers between amorphous silica and largely crystalline hafnia", "design": {"dopant": "Dy", "codopant": "Po", "share": 75}, "added_cations_1e14_per_cm2": {"Dy": 1.81, "Po": 5.44}, "method": "Learned potentials made this structure. NEP89 quenched the two films, and PET-MAD relaxed them, and then, with every mass set to 25 u, melted the middle of the stack at 5000 K, held it at 3200 K for 4.5 ps, cooled it to 1400 K in 9 ps and then to 100 K, and relaxed it. r²SCAN in our DFT code at 500 eV (PAW, Γ point, dipole correction) then relaxed it for up to 12 steps, towards 0.12 eV/Å. Atoms tagged 0 stayed where the potentials put them, and those tagged 2 moved as one body. The undoped stacks' and crystalline oxides' values were calculated beforehand in our DFT code, with the same PAW files. A threshold shift is the vacuum step of a blank, which is the same stack with a layer of HfO₂, less this stack's. The learned potential is poor for open 4f shells, so it melted Y in place of Dy, and only the DFT relaxation tells the two apart. There Dy is trivalent, with its 4f electrons held in the core, so their levels are left out of the gap.", "check_against_measurements": "This method missed its check: for six elements, differences between mean shifts were 0.32 V off, where 0.25 was allowed and predicting no change gives 0.44. That supports a large change's direction, and not its size. The other quantities are unchecked. Measured with Dy alone, in other stacks: about −0.25 V from a 1 nm cap, of which an unknown share reached the interface (Van Elshocht et al., Journal of Vacuum Science and Technology B 27, 209, 2009). No measured shift was compared for Po.", "limits": "There is no silicon channel, gate metal or fixed charge, and the layer was put at the interface by hand. The potentials have no explicit long-range electrostatics. PET-MAD's energies favour large dipoles more than r²SCAN's do, so it probably exaggerates differences between layers. The slab's free faces can set its gap. The melt's height is fixed by an assumed volume for each oxide, which the added thickness mostly repeats.", "note": "This is one small glass. Its step scatters from glass to glass by 0.6 to 1.2 V, depending on the layer, so only the mean of many is a prediction. A state's shares are as our DFT code divides it among the atoms, and another division would give other shares.", "caution": "Some of these results are doubtful; see the notes after them.", "zero_of_the_shifts": "The blank only adds HfO₂ to HfO₂, which should shift nothing, yet its vacuum step lies 0.26 ± 0.05 V from that of the stack with no layer, for an unknown cause. So the zero of these shifts is unsure by about that much, and those from the blank were mostly more negative than the measured ones.", "threshold_shift_of_all_cells_V": {"mean": -0.756, "standard_error": 0.068, "cells": 127, "mean_from_the_stack_with_no_layer": -0.495}, "r2SCAN": {"vacuum_step_hafnia_less_silica_eV": -0.105, "slab_gap_eV": 2.104, "highest_filled_state_shares": {"O": 0.95, "Si": 0.0, "Hf": 0.04, "Po": 0.0, "Dy": 0.0}, "lowest_empty_state_shares": {"O": 0.48, "Si": 0.01, "Hf": 0.02, "Po": 0.48, "Dy": 0.01}, "threshold_shift_V": -0.811, "largest_force_left_eV_per_angstrom": 0.477, "dopants": {"Dy": {"effective_coordination_number": 5.83, "oxygen_bond_angstrom": 2.25, "share_of_its_oxygens_on_Si": 0.09, "share_of_its_oxygens_on_Hf": 0.82}, "Po": {"effective_coordination_number": 3.69, "oxygen_bond_angstrom": 2.086, "share_of_its_oxygens_on_Si": 0.25, "share_of_its_oxygens_on_Hf": 0.6}}, "Si_O_Si_bridges": 43, "oxygens_on_one_Si": 10, "O_O_bonds": 0}, "structure_from_the_learned_potentials": {"cell_angstrom": [10.5, 10.5, 30.0], "elements": "O O O O O O O O O O Si O O Si O Si O Si Si Si O O Si O Si Si O O O O O O O O O Si Si Si Si O O O O Si Si Si Si O O O O O O Si O Si Si Si O Si Si O O O Si O O O O O O O O O Hf O O Hf O O O O Hf Hf O Hf Hf O O O O O O O Hf Hf Hf O O O Hf O O O O Hf O O O O O Hf Hf O O O O Hf O O O Hf Hf O O Hf Hf O O O Hf O Hf O O Hf Hf O Hf O Hf O O O O O Po O O Po O O O O O O Po O Dy O Po O Dy O Po O Po", "tags": "11111101011001100110110011000111111010000000110010101101010001010100000021221212222211112112111112211221111222121222221121212211222221111121221111111111111111111111111", "positions_angstrom": [[2.937, 3.713, 11.038], [7.091, 8.998, 15.234], [8.252, 9.437, 9.973], [10.288, 10.421, 11.162], [10.166, 5.283, 11.256], [0.415, 5.053, 13.829], [4.453, 9.65, 6.993], [7.745, 1.199, 15.796], [8.537, 1.467, 6.544], [8.291, 6.962, 10.713], [3.441, 5.051, 11.765], [7.376, 3.233, 5.231], [0.946, 4.693, 7.233], [4.606, 2.985, 13.768], [5.916, 0.268, 10.915], [6.876, 3.673, 9.154], [5.668, 2.308, 6.756], [5.887, 0.67, 12.489], [1.806, 2.633, 10.69], [7.638, 4.477, 6.272], [7.683, 4.535, 10.257], [6.982, 2.114, 9.572], [7.037, 1.801, 6.016], [3.736, 7.984, 9.052], [0.74, 0.949, 11.971], [9.722, 10.041, 9.696], [4.227, 7.091, 6.645], [0.634, 2.072, 6.824], [2.06, 8.692, 7.126], [6.007, 3.02, 14.625], [4.284, 4.449, 13.057], [4.358, 6.011, 10.841], [7.259, 1.29, 13.161], [0.449, 2.56, 11.656], [0.096, 7.478, 12.753], [10.15, 5.696, 7.256], [7.519, 8.338, 10.898], [1.544, 3.213, 7.562], [5.978, 0.838, 9.403], [6.539, 0.26, 5.639], [0.088, 8.867, 8.958], [5.784, 6.479, 8.621], [7.687, 3.846, 7.77], [4.573, 2.698, 7.882], [5.609, 8.811, 14.504], [4.917, 7.142, 9.823], [0.469, 8.68, 7.376], [9.09, 5.178, 6.131], [5.944, 8.116, 10.604], [5.279, 3.87, 8.796], [5.424, 9.841, 13.271], [10.352, 9.984, 6.6], [2.183, 1.075, 11.136], [7.462, 2.164, 14.564], [9.738, 0.863, 8.731], [0.523, 5.924, 12.488], [5.798, 6.813, 7.014], [8.937, 5.589, 10.24], [4.536, 1.378, 8.838], [9.944, 0.983, 7.13], [3.575, 8.362, 7.462], [7.72, 8.782, 12.447], [6.461, 5.6, 6.185], [2.141, 5.938, 12.17], [6.073, 9.755, 6.856], [4.761, 1.851, 12.637], [9.519, 5.755, 8.75], [6.605, 8.215, 6.704], [3.15, 3.108, 7.221], [6.627, 10.364, 8.271], [1.504, 2.949, 9.15], [10.481, 7.232, 6.859], [4.566, 1.487, 22.952], [0.362, 2.272, 16.022], [1.063, 8.208, 24.341], [1.061, 9.462, 22.758], [2.781, 1.17, 17.251], [6.312, 5.623, 23.241], [8.07, 2.692, 19.117], [1.066, 6.736, 22.954], [6.312, 4.248, 24.711], [8.059, 9.464, 22.758], [9.813, 5.625, 23.241], [4.565, 2.956, 24.343], [9.812, 2.862, 21.027], [1.0, 4.169, 20.662], [8.116, 9.242, 20.42], [2.766, 5.44, 21.066], [8.062, 6.739, 22.951], [1.002, 2.785, 19.095], [6.246, 2.887, 20.811], [1.066, 4.21, 22.761], [6.627, 6.504, 16.803], [8.321, 5.586, 19.147], [7.768, 10.015, 16.987], [1.065, 9.252, 20.556], [2.681, 1.461, 19.559], [2.815, 1.809, 24.769], [2.812, 4.25, 24.72], [7.863, 8.38, 18.409], [8.095, 4.135, 20.644], [9.808, 1.81, 24.768], [2.815, 7.06, 24.769], [6.322, 5.365, 21.014], [1.886, 4.592, 16.053], [2.823, 6.769, 19.372], [9.864, 9.916, 16.241], [6.312, 9.5, 24.716], [8.063, 1.492, 22.943], [4.563, 6.738, 22.95], [2.823, 2.942, 20.887], [9.81, 0.374, 23.242], [4.568, 4.067, 20.579], [6.312, 7.057, 24.768], [9.813, 7.06, 24.767], [4.569, 9.463, 22.756], [4.56, 4.211, 22.76], [2.812, 0.374, 23.241], [2.65, 0.17, 21.161], [9.828, 5.302, 21.2], [1.062, 1.486, 22.958], [4.637, 9.18, 20.709], [4.564, 8.208, 24.341], [9.753, 0.115, 21.081], [2.813, 9.501, 24.71], [8.063, 2.958, 24.337], [6.311, 1.452, 19.374], [8.259, 0.267, 18.928], [8.063, 4.216, 22.755], [6.318, 1.807, 24.766], [8.062, 8.208, 24.342], [9.811, 4.251, 24.713], [6.315, 0.371, 23.241], [4.34, 9.031, 15.448], [4.393, 5.372, 19.026], [9.837, 1.562, 19.566], [10.239, 4.11, 15.405], [2.879, 8.109, 20.94], [1.063, 2.96, 24.345], [4.498, 8.055, 18.946], [2.814, 5.622, 23.246], [9.808, 9.501, 24.714], [6.416, 8.155, 20.712], [5.997, 0.139, 17.552], [9.72, 5.349, 16.758], [4.485, 5.038, 15.741], [2.934, 6.31, 15.363], [4.34, 0.17, 19.391], [8.555, 3.37, 14.572], [9.871, 6.73, 18.419], [5.502, 7.21, 14.072], [8.443, 6.565, 14.312], [3.444, 2.51, 14.825], [1.475, 8.225, 18.865], [9.792, 8.103, 20.382], [4.54, 2.62, 18.921], [0.998, 0.452, 15.638], [2.882, 7.175, 17.102], [6.317, 6.664, 19.024], [6.416, 0.181, 20.968], [6.608, 5.715, 15.048], [1.019, 5.603, 19.118], [4.013, 9.588, 17.455], [0.628, 0.506, 13.518], [9.076, 8.399, 13.897], [0.981, 0.284, 19.19], [3.415, 3.223, 16.787]]}, "structure_after_r2SCAN": {"cell_angstrom": [10.5, 10.5, 30.0], "elements": "O O O O O O O O O O Si O O Si O Si O Si Si Si O O Si O Si Si O O O O O O O O O Si Si Si Si O O O O Si Si Si Si O O O O O O Si O Si Si Si O Si Si O O O Si O O O O O O O O O Hf O O Hf O O O O Hf Hf O Hf Hf O O O O O O O Hf Hf Hf O O O Hf O O O O Hf O O O O O Hf Hf O O O O Hf O O O Hf Hf O O Hf Hf O O O Hf O Hf O O Hf Hf O Hf O Hf O O O O O Po O O Po O O O O O O Po O Dy O Po O Dy O Po O Po", "tags": "11111101011001100110110011000111111010000000110010101101010001010100000021221212222211112112111112211221111222121222221121212211222221111121221111111111111111111111111", "positions_angstrom": [[2.575, 3.906, 11.153], [6.769, 9.212, 15.085], [8.232, 9.432, 9.893], [10.234, 10.414, 11.176], [10.116, 5.385, 11.28], [0.358, 5.265, 13.855], [4.453, 9.65, 6.993], [7.503, 1.528, 15.7], [8.537, 1.467, 6.544], [8.243, 7.007, 10.734], [3.243, 5.237, 11.723], [7.376, 3.233, 5.231], [0.946, 4.693, 7.233], [4.382, 3.127, 13.496], [5.908, 0.252, 10.896], [6.876, 3.673, 9.154], [5.668, 2.308, 6.756], [5.761, 0.85, 12.4], [1.591, 2.72, 10.729], [7.638, 4.477, 6.272], [7.665, 4.565, 10.252], [6.981, 2.116, 9.576], [7.037, 1.801, 6.016], [3.736, 7.984, 9.052], [0.529, 1.037, 12.02], [9.712, 10.04, 9.694], [4.227, 7.091, 6.645], [0.634, 2.072, 6.824], [2.06, 8.692, 7.126], [5.687, 3.167, 14.505], [4.177, 4.664, 12.936], [4.228, 6.031, 10.737], [7.102, 1.506, 13.08], [0.153, 2.588, 11.542], [-0.087, 7.649, 12.796], [10.15, 5.696, 7.256], [7.471, 8.397, 10.865], [1.544, 3.213, 7.562], [5.978, 0.838, 9.403], [6.539, 0.26, 5.639], [0.088, 8.867, 8.958], [5.784, 6.479, 8.621], [7.687, 3.846, 7.77], [4.573, 2.698, 7.882], [5.314, 8.952, 14.344], [4.9, 7.149, 9.802], [0.469, 8.68, 7.376], [9.09, 5.178, 6.131], [5.902, 8.125, 10.593], [5.279, 3.87, 8.796], [5.118, 10.162, 13.278], [10.352, 9.984, 6.6], [2.025, 1.232, 11.304], [7.213, 2.447, 14.449], [9.738, 0.863, 8.731], [0.405, 6.131, 12.492], [5.798, 6.813, 7.014], [8.898, 5.643, 10.236], [4.536, 1.378, 8.838], [9.944, 0.983, 7.13], [3.575, 8.362, 7.462], [7.617, 8.991, 12.367], [6.461, 5.6, 6.185], [2.03, 6.222, 12.164], [6.073, 9.755, 6.856], [4.706, 2.106, 12.293], [9.519, 5.755, 8.75], [6.605, 8.215, 6.704], [3.15, 3.108, 7.221], [6.627, 10.364, 8.271], [1.504, 2.949, 9.15], [10.481, 7.232, 6.859], [3.949, 1.982, 22.632], [-0.313, 2.466, 16.076], [0.447, 8.703, 24.022], [0.444, 9.957, 22.439], [2.347, 1.608, 16.958], [5.695, 6.118, 22.922], [7.458, 3.106, 18.8], [0.449, 7.231, 22.634], [5.695, 4.744, 24.392], [7.443, 9.959, 22.439], [9.196, 6.12, 22.922], [3.948, 3.451, 24.024], [9.186, 3.33, 20.697], [0.412, 4.577, 20.372], [7.483, 9.675, 20.214], [2.191, 5.895, 20.765], [7.446, 7.234, 22.632], [0.407, 3.172, 18.83], [5.621, 3.322, 20.492], [0.45, 4.706, 22.442], [6.321, 6.822, 16.521], [7.624, 5.918, 18.834], [7.262, 10.311, 16.811], [0.433, 9.71, 20.251], [2.08, 1.911, 19.239], [2.198, 2.304, 24.45], [2.196, 4.745, 24.4], [7.258, 8.764, 18.211], [7.464, 4.563, 20.34], [9.192, 2.305, 24.449], [2.198, 7.555, 24.45], [5.687, 5.82, 20.703], [1.638, 4.652, 16.08], [2.214, 7.192, 19.079], [9.283, 10.008, 16.156], [5.696, 9.995, 24.397], [7.447, 1.987, 22.624], [3.946, 7.234, 22.63], [2.245, 3.383, 20.566], [9.194, 0.869, 22.923], [3.958, 4.559, 20.295], [5.695, 7.553, 24.449], [9.196, 7.555, 24.448], [3.952, 9.958, 22.437], [3.944, 4.706, 22.441], [2.196, 0.869, 22.922], [2.008, 0.641, 20.802], [9.232, 5.805, 20.806], [0.445, 1.982, 22.639], [4.02, 9.628, 20.402], [3.948, 8.703, 24.022], [9.197, 0.592, 20.753], [2.197, 9.996, 24.391], [7.446, 3.453, 24.018], [5.731, 1.878, 19.094], [7.626, 0.676, 18.694], [7.446, 4.711, 22.436], [5.701, 2.302, 24.447], [7.446, 8.704, 24.023], [9.195, 4.747, 24.393], [5.699, 0.866, 22.921], [4.012, 8.928, 15.298], [3.795, 5.826, 18.712], [9.223, 2.012, 19.252], [9.91, 4.383, 15.381], [2.26, 8.585, 20.6], [0.446, 3.455, 24.026], [3.876, 8.523, 18.589], [2.197, 6.117, 22.927], [9.191, 9.996, 24.394], [5.763, 8.594, 20.429], [5.445, 0.616, 17.144], [9.403, 5.774, 16.539], [4.127, 5.465, 15.603], [2.461, 6.48, 15.254], [3.798, 0.631, 19.083], [8.224, 3.723, 14.437], [9.288, 7.105, 18.38], [5.378, 7.444, 13.69], [8.144, 6.667, 14.093], [3.128, 2.695, 14.414], [0.704, 8.539, 18.623], [9.144, 8.555, 20.201], [3.938, 3.093, 18.592], [0.4, 0.683, 15.764], [2.124, 7.461, 16.867], [5.709, 7.091, 18.718], [5.81, 0.628, 20.683], [6.268, 5.951, 14.819], [0.494, 5.946, 18.831], [3.598, 10.067, 17.108], [0.328, 0.689, 13.584], [8.822, 8.495, 13.889], [0.383, 0.67, 18.732], [3.346, 3.406, 16.426]]}, "notes_on_the_results": {"known_limit": "Where our DFT code holds a lanthanide's 4f shell in the core, it uses pslibrary's PAW files with an added f projector. That projector was set by agreement with VASP, so a repeat in VASP isn't wholly independent. "}, "run_times": ["melt and quench of 2 cells with the learned potential PET-MAD, 64 runs (167 atoms): 2,096 to 4,806 s each on 4 vCPUs (AMD EPYC, Intel Xeon).", "r²SCAN relaxation in our DFT code, 128 runs (167 atoms): 538 to 2,374 s each on 16 vCPUs (AMD EPYC, Intel Xeon).", "HSE06 single point in our DFT code, 4 runs (167 atoms): 766 to 1,958 s each on 16 vCPUs (AMD EPYC, Intel Xeon)."]}